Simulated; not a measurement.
{"formula": "YMg5Rh2", "space_group": "Immm", "property": "relaxed structure and formation energy", "method": {"name": "r²SCAN", "program": "dft", "known_error": "On alloys and other crystals with few anions or none in our tests, it missed measured formation enthalpies by 0.05 eV per atom and volumes by 1.5% on average. Its competing phases and elements may have used any of our builds. Put on one zero, their energies agreed within 0.13 meV per atom in nine of ten, but about one magnetic run in fifty ended in another state."}, "notes": ["A learned potential took the relaxation's first steps, and DFT finished it. No distortion of lower symmetry was looked for, except any that an order of spins or orbitals brings, so the crystal may be unstable against one.", "The hull is built from a list of measured and predicted phases of these elements, in the same method. Most of those were relaxed by a learned potential and then loosely by DFT, which in a few left the potential's cell as it was.", "In our tests the cohesive energies of 22 transition metals missed by 0.4 eV per atom on average, and a compound carries its elements' errors in proportion.", "The states at the Fermi level are averaged over about 0.1 eV.", "A label such as Mg1 counts that element's sites, in the structure's order.", "The formation energy is relative to hcp Y (ferromagnetic in r²SCAN, unlike the real metal; the moments lower that metal by about 40 meV per Y atom), hcp Mg and fcc Rh.", "Our list of phases has no other structure of this formula, so none was compared."], "values": {"formation_energy_eV_per_atom": -0.364, "energy_above_hull_meV_per_atom": 68, "cohesive_energy_eV_per_atom": 3.31, "band_gap_eV": 0.0, "states_at_fermi_level_per_eV_per_atom": 0.44, "unenhanced_sommerfeld_coefficient_mJ_per_K2_per_mol_of_atoms": 1.05, "density_g_per_cm3": 4.24, "volume_Å3_per_atom": 20.37, "magnetic_order": "none", "dimensions_of_bonding": 3, "is_polar": false, "nearest_neighbours_Å": {"Mg–Rh": 2.63, "Y–Rh": 2.97}, "neighbours": {"Y": "4 Rh at 2.97 Å and 12 Mg (4 at 3.49 and 8 at 3.71 Å)", "Mg1": "2 Rh at 2.63 Å (180° apart) and 8 Mg at 3.02 Å", "Mg2": "3 Rh (1 at 2.67 and 2 at 2.77 Å), 6 Mg at 2.84 to 3.19 Å and 3 Y (1 at 3.49 and 2 at 3.71 Å)", "Rh": "7 Mg (1 at 2.63, 2 at 2.67 and 4 at 2.77 Å) and 2 Y at 2.97 Å"}, "lowest_mixture_of_other_formulas": [{"formula": "Mg44Rh7", "space_group": "F-43m", "share_of_atoms": 0.425, "formation_energy_eV_per_atom": -0.228, "structure_is_from": "the Materials Project"}, {"formula": "YMgRh", "space_group": "Pnma", "share_of_atoms": 0.375, "formation_energy_eV_per_atom": -0.664, "structure_is_by_analogy": true}, {"formula": "Mg2Rh", "space_group": "I4/mmm", "share_of_atoms": 0.2, "formation_energy_eV_per_atom": -0.429, "structure_is_from": "the Materials Project"}], "energy_above_that_mixture_meV_per_atom": 68}, "structure": {"cell": {"a": 4.173, "b": 8.228, "c": 9.493}, "sites": [["Y", "2a", 0, 0, 0], ["Mg", "2d", 0.5, 0, 0.5], ["Mg", "8l", 0, 0.1814, 0.332], ["Rh", "4j", 0.5, 0, 0.2228]], "relaxed_in": "r²SCAN", "before_relaxation": {"source": "a calculated one from the Alexandria database", "space_group": "Immm", "cell": {"a": 4.146, "b": 8.327, "c": 9.601}, "sites": [["Y", "2a", 0, 0, 0], ["Mg", "2d", 0.5, 0, 0.5], ["Mg", "8l", 0, 0.1824, 0.3332], ["Rh", "4j", 0.5, 0, 0.2236]]}}, "notes_on_the_results": {"notes": ["No lower state came from starting with parallel or opposed spins."]}, "run_times": {"relaxation_and_ground_state": ["The learned potential PET-MAD, first guess at the structure, which DFT may not use (8 atoms): 12 s on 4 vCPUs (Intel Xeon).", "r²SCAN single point, 7 runs (8 atoms): from 5 s (288 k-points, light settings) to 31 s (288 k-points, spin-polarised, light settings) on 4 vCPUs, summing to 92 s.", "r²SCAN single point, 4 runs (16 atoms, 144 k-points, spin-polarised, light settings): 8 to 21 s each on 16 vCPUs, summing to 67 s.", "r²SCAN relaxation (8 atoms, 288 k-points, 5 steps): 9 s on 16 vCPUs (AMD EPYC).", "r²SCAN single point with band energies (8 atoms, 320 k-points, bands at 218 k-points): 7 s on 16 vCPUs (Intel Xeon).", "Together these used 29 vCPU-minutes."]}}